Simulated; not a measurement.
{"formula": "AuVI6", "space_group": "C2/m", "property": "Mössbauer parameters", "of": {"nucleus": "197Au"}, "method": {"name": "r²SCAN+rVV10", "program": "dft", "known_error": "Those of linear gold(I) were 11 to 38% too small, and those of square-planar gold(III) up to 1.9 mm/s off, most of all where the measured one is near zero. These runs use the DFT code's usual PAW data, as the ground state did."}, "notes": ["The hyperfine field rests on the calculated magnetic order, leaves out its orbital and dipolar parts, which can be as large, and isn't given as a value. It has hardly been tested at this nucleus, and may be several times off.", "Spin–orbit coupling is left out, which can move the gradients at and beside Au and I. In our tests it moved some heavy elements' by next to nothing, and Bi's in Bi₂Se₃ by over half.", "The gradients are those of the magnetic state, whose order, uneven filling of the orbitals or slight distortion can give a site a gradient or an asymmetry that the structure's symmetry forbids.", "The remaining notes are on the crystal's structure and ground state.", "r²SCAN+U+rVV10 can choose the wrong magnetic order, or give one to a crystal that really has none."], "caution": "The crystal's structure or ground state is in some doubt; see the notes after the results.", "structure": {"cell": {"a": 7.332, "b": 11.469, "c": 7.912, "beta": 121.61}, "sites": [["Au", "2a", 0, 0, 0], ["V", "2c", 0, 0, 0.5], ["I", "4i", 0.4324, 0, 0.7174], ["I", "8j", 0.0072, 0.1657, 0.2424]], "relaxed_in": "r²SCAN+U+rVV10 (U = 1 eV on V)", "starting_structure": "a calculated one from the Alexandria database"}, "values": {"sites": {"Au": {"isomer_shift_mm_per_s": null, "quadrupole_splitting_mm_per_s": 0.59, "Vzz_1e21_V_per_m2": 5.57, "asymmetry": 0.02, "Vzz_axis": "at 89° to its shortest bond (to I)", "contact_hyperfine_field_T": null}}}, "ground_state": {"method": "r²SCAN+U+rVV10", "program": "dft", "energy_above_hull_meV_per_atom": 59, "magnetic_order": "antiferromagnetic", "kind_of_order_is_decided_in_this_method": false}, "notes_on_the_results": {"notes": ["The parameters are for atoms at rest. Velocities are for the γ ray of 77.3 keV. They are calculated without the U, on the structure and in the magnetic order that r²SCAN+U+rVV10 gave. The splitting has the sign of eQVzz, for the ground level's tabulated quadrupole moment Q of +547 mb (Stone, IAEA, INDC(NDS)-0833, 2021).", "At Au the isomer shift comes out as +0.06 mm/s.", "At Au the calculation gives a contact hyperfine field of size 74.2 T.", "By Löwdin's projections in the DFT code, Au's d orbitals hold 9.56 electrons, and dxy + dx²−y² − (dxz + dyz)/2 − dz² is −0.34, with z along the axis of Vzz. These counts move charge from anions to cations, so they compare only between sites with like neighbours, and to about 0.03 electron. A positive imbalance makes Vzz more positive, but uneven p orbitals, which aren't counted, often outweigh it.", "The isomer shift is against a source in Pt, from the density at the nucleus by a straight line that is fitted to the measured shifts of 12 sites. It misses those by nearly a fifth of their range, so the shift isn't given as a value.", "The remaining notes are on the crystal's structure and ground state.", "The magnetic order is undecided, since the lowest states are too close to rank with confidence.", "The electrons with a U may settle in several states, and this is the lowest that a search found in this cell.", "The crystal comes out as a metal with its U, which suits insulators: a U favours moments, and an order of charges or orbitals that would open a gap can be missed."]}, "run_times": {"this_property": ["r²SCAN+rVV10 single point with electric field gradients (16 atoms, 360 k-points, spin-polarised): 3.0 min on 16 vCPUs (Intel Xeon).", "r²SCAN+rVV10 single point with electric field gradients on a coarser k-mesh as a check (16 atoms, 180 k-points, spin-polarised): 2.1 min on 16 vCPUs (Intel Xeon).", "r²SCAN+rVV10 single point, 3 runs (16 atoms, spin-polarised): from 94 s (18 k-points) to 3.6 min (180 k-points) on 16 vCPUs (Intel Xeon), summing to 8.3 min.", "Together these used 3.6 vCPU-hours."]}}